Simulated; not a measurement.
{"formula": "SrBiO3", "space_group": "P2_1/c", "property": "core-level shift in X-ray photoemission", "of": {"line": "Bi 4f", "reference": "bismuth, in space group 166"}, "method": {"name": "r²SCAN without spin–orbit coupling, with a core electron taken out of one atom in a supercell of 40 atoms, and the valence electrons relaxed (ΔSCF). Our own script subtracts the reference crystal's result", "program": "VASP 6.6.1, with our DFT code and pydefect 0.10.1 for a charged supercell's images", "known_error": "In our tests on 16 lines of oxides with a gap, 11 shifts were 0.4 to 1.5 eV above the measured ones, by 1.1 on average, and the others, which were Ti's and those of the narrow-gap Bi₂O₂Se, were up to 0.8 below them."}, "notes": ["The hole leaves the supercell charged. The screening part includes a correction of +0.35 eV for its periodic images, with the electrons' permittivity of 6.8 to 7.2 that our DFT code gives in r²SCAN.", "Counted from the valence band's top, as the known error's measurements of such crystals are too, a shift tells as much of that top as of the atom's charge. Counted from the Fermi level, as most spectra are, the line would lie higher by up to that top's real distance from the conduction band. The top is r²SCAN's, whose error differs between kinds of state, so a small shift between two crystals with unlike tops may be the functional's.", "The sites of Bi are numbered as the structure lists them, and a value without a site is the mean over its atoms.", "A positive shift is a higher binding energy than the reference's. The initial-state part is from the level's depth in the ground state, and the screening part is positive where the hole is screened less well than in the reference. Satellites, vibrations and surfaces are left out.", "The level's depth is from the crystal's own cell, and the screening part from two runs of the supercell with the same settings, with the hole and without. There the hole's atom is a species of its own, and the others may have softer PAW files.", "The reference was calculated at its measured structure.", "The remaining notes are on the crystal's structure and ground state.", "With spin–orbit coupling a gap in r²SCAN is usually too narrow, so it needn't be nearer the real one than the gap without."], "caution": "Some of these results are doubtful; see the notes after them.", "values": {"binding_energy_from_the_valence_band_top_eV": 157.3, "binding_energy_shift_eV": 0.3, "initial_state_part_eV": -0.57, "screening_part_eV": 0.88, "binding_energy_from_the_valence_band_top_by_site_eV": {"Bi1": 157.22, "Bi2": 157.38}, "binding_energy_shift_by_site_eV": {"Bi1": 0.22, "Bi2": 0.38}, "initial_state_part_by_site_eV": {"Bi1": -0.58, "Bi2": -0.56}, "screening_part_by_site_eV": {"Bi1": 0.8, "Bi2": 0.95}, "counted_from": "the valence band's top", "reference_counted_from": "the Fermi level"}, "structure": {"cell": {"a": 5.948, "b": 6.128, "c": 10.362, "beta": 124.94}, "sites": [["Sr", "4e", 0.2365, 0.0502, 0.7507], ["Bi", "2a", 0, 0, 0], ["Bi", "2d", 0.5, 0, 0.5], ["O", "4e", 0.1298, 0.2154, 0.4413], ["O", "4e", 0.2344, 0.6932, 0.4476], ["O", "4e", 0.3419, 0.0417, 0.2376]], "relaxed_in": "r²SCAN", "starting_structure": "a measured one from the Crystallography Open Database"}, "ground_state": {"method": "r²SCAN", "program": "our DFT code", "energy_above_hull_meV_per_atom": 0, "magnetic_order": "none"}, "notes_on_the_results": {"notes": ["In the supercell of the reference, bismuth, the hole raises the Fermi level by 0.3 eV, so these energies may all be too low by up to that much.", "The remaining notes are on the crystal's structure and ground state.", "Learned potentials relaxed some other structures of this formula and put them higher, and DFT didn't calculate them, so one may still be lower.", "At its size, the gap in r²SCAN is typically 20 to 40% too narrow, by our tests, and can be under half the real one."]}, "run_times": {"this_property": ["Our DFT code, r²SCAN DFPT permittivity and Born charges with their ground state (20 atoms, 96 k-points, 800-point k-mesh for the field's response in a reduced basis): 4.6 min on 16 vCPUs (AMD EPYC).", "pydefect, image-charge correction: 1 s on 4 vCPUs (Intel Xeon).", "Its runs, timed or not, include those on its reference."]}}